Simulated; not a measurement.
{"material": "amorphous SiO₂/largely crystalline HfO₂ with an oxide layer of 50% Ce and 50% Po", "family": "dipole layers between amorphous silica and largely crystalline hafnia", "design": {"dopant": "Ce", "codopant": "Po", "share": 50}, "added_cations_1e14_per_cm2": {"Ce": 3.63, "Po": 3.63}, "method": "Learned potentials made this structure. NEP89 quenched the two films, and PET-MAD relaxed them, and then, with every mass set to 25 u, melted the middle of the stack at 5000 K, held it at 3200 K for 4.5 ps, cooled it to 1400 K in 9 ps and then to 100 K, and relaxed it. r²SCAN at 500 eV (PAW, Γ point, dipole correction) then relaxed it for up to 12 steps, towards 0.12 eV/Å. Atoms tagged 0 stayed where the potentials put them, and those tagged 2 moved as one body. The undoped stacks' and crystalline oxides' values were calculated beforehand in the DFT code, with the same PAW files. A threshold shift is the vacuum step of a blank, which is the same stack with a layer of HfO₂, less this stack's.", "check_against_measurements": "This method missed its check: for six elements, differences between mean shifts were 0.32 V off, where 0.25 was allowed and predicting no change gives 0.44. That supports a large change's direction, and not its size. The other quantities are unchecked. No measured shift was compared for Ce. No measured shift was compared for Po.", "limits": "There is no silicon channel, gate metal or fixed charge, and the layer was put at the interface by hand. The potentials have no explicit long-range electrostatics. PET-MAD's energies favour large dipoles more than r²SCAN's do, so it probably exaggerates differences between layers. The slab's free faces can set its gap. The melt's height is fixed by an assumed volume for each oxide, which the added thickness mostly repeats.", "note": "This is one small glass. Its step scatters from glass to glass by 0.6 to 1.2 V, depending on the layer, so only the mean of many is a prediction. A state's shares are as the DFT code divides it among the atoms, and another division would give other shares.", "zero_of_the_shifts": "The blank only adds HfO₂ to HfO₂, which should shift nothing, yet its vacuum step lies 0.26 ± 0.05 V from that of the stack with no layer, for an unknown cause. So the zero of these shifts is unsure by about that much, and those from the blank were mostly more negative than the measured ones.", "threshold_shift_of_all_cells_V": {"mean": -0.741, "standard_error": 0.06, "cells": 122, "mean_from_the_stack_with_no_layer": -0.474}, "r2SCAN": {"vacuum_step_hafnia_less_silica_eV": -0.431, "slab_gap_eV": 1.326, "highest_filled_state_shares": {"O": 0.93, "Si": 0.0, "Hf": 0.05, "Ce": 0.01, "Po": 0.0}, "lowest_empty_state_shares": {"O": 0.05, "Si": 0.0, "Hf": 0.0, "Ce": 0.95, "Po": 0.0}, "threshold_shift_V": -0.585, "largest_force_left_eV_per_angstrom": 0.492, "dopants": {"Ce": {"effective_coordination_number": 4.62, "oxygen_bond_angstrom": 2.173, "share_of_its_oxygens_on_Si": 0.29, "share_of_its_oxygens_on_Hf": 0.59}, "Po": {"effective_coordination_number": 4.26, "oxygen_bond_angstrom": 2.134, "share_of_its_oxygens_on_Si": 0.47, "share_of_its_oxygens_on_Hf": 0.47}}, "Si_O_Si_bridges": 42, "oxygens_on_one_Si": 12, "O_O_bonds": 0}, "structure_from_the_learned_potentials": {"cell_angstrom": [10.5, 10.5, 30.0], "elements": "O Si O O O Si Si Si Si O O Si O O O O Si O O O O O O Si O Si O O O O O Si O O O O Si O O Si O O Si O Si Si O O O Si Si Si Si O Si Si O Si O O O Si Si O O O O O O O O O O Hf O O O Hf Hf Hf O O O Hf O O O O Hf Hf Hf Hf O Hf Hf O O O O O Hf Hf O O O Hf Hf Hf O O O O O O O Hf O O O O O O O Hf O O Hf Hf Hf O O Hf O O O O Hf O O O O O O Hf O Ce O O O O Po O Ce Ce Po O O O O O Po Ce O O Po O O O", "tags": "100111011111110000011000110101110111101010111000010100011101000001110001222211122121211111112122112221212221222211121112211212122111221122112212111111111111111111111111", "positions_angstrom": [[10.376, 6.387, 14.989], [4.524, 10.298, 6.115], [1.972, 4.996, 6.661], [3.519, 0.409, 9.93], [1.664, 3.941, 10.584], [2.896, 0.202, 11.474], [3.104, 3.962, 7.231], [9.476, 5.26, 14.273], [6.998, 6.717, 14.058], [0.676, 7.9, 10.869], [9.593, 2.94, 11.164], [2.17, 7.648, 11.418], [2.202, 7.491, 13.076], [7.11, 2.328, 10.142], [4.598, 0.019, 7.753], [3.506, 0.895, 5.452], [0.924, 6.164, 7.126], [7.426, 4.479, 6.508], [9.435, 8.549, 8.825], [3.551, 4.082, 18.798], [7.511, 9.077, 11.32], [1.912, 10.171, 7.056], [0.801, 6.593, 8.695], [9.848, 1.529, 6.459], [3.542, 1.88, 12.321], [8.374, 5.866, 11.627], [3.828, 8.836, 5.891], [8.03, 0.992, 12.328], [4.62, 3.964, 6.564], [2.946, 9.026, 11.167], [4.264, 4.183, 11.068], [10.236, 7.396, 9.664], [3.237, 8.404, 8.409], [5.235, 8.48, 12.59], [5.443, 1.135, 14.879], [5.216, 4.088, 15.999], [5.917, 9.288, 11.339], [7.57, 10.186, 7.708], [5.701, 0.406, 11.476], [2.565, 8.672, 6.935], [9.679, 9.451, 12.811], [9.697, 3.078, 6.866], [6.751, 1.653, 11.593], [2.86, 6.357, 10.729], [4.461, 5.035, 14.954], [2.15, 1.126, 6.334], [9.974, 0.565, 7.772], [9.91, 5.659, 6.742], [6.497, 2.114, 7.095], [2.972, 4.791, 10.269], [7.138, 0.727, 6.524], [8.701, 10.115, 11.739], [8.919, 4.444, 7.214], [8.658, 4.427, 8.832], [4.135, 9.626, 9.038], [7.336, 3.896, 9.71], [4.02, 4.037, 13.704], [4.451, 3.248, 12.343], [6.092, 4.233, 8.71], [7.414, 8.162, 14.632], [2.488, 2.455, 7.23], [8.942, 10.105, 8.59], [6.124, 3.7, 7.167], [1.508, 7.546, 6.452], [8.492, 1.073, 5.68], [7.37, 4.748, 11.045], [9.14, 0.151, 10.155], [9.053, 6.573, 10.355], [3.309, 4.565, 8.696], [6.03, 0.002, 5.579], [0.724, 1.404, 5.602], [1.38, 0.733, 11.462], [3.555, 2.67, 22.731], [5.305, 3.786, 23.012], [0.059, 5.197, 22.53], [5.299, 5.157, 24.481], [5.343, 8.914, 9.863], [3.36, 10.473, 20.415], [7.192, 10.481, 20.335], [7.058, 1.204, 24.121], [7.056, 10.447, 22.539], [1.55, 1.376, 17.611], [1.804, 10.407, 24.493], [8.58, 2.883, 19.264], [7.053, 7.921, 22.722], [5.275, 9.577, 20.759], [3.237, 10.232, 13.202], [8.012, 0.793, 15.576], [1.85, 6.142, 17.081], [5.344, 3.032, 19.071], [0.15, 5.303, 20.371], [1.724, 9.811, 17.263], [3.544, 5.197, 22.53], [9.197, 7.766, 18.737], [8.809, 3.785, 23.015], [8.802, 5.16, 24.482], [1.941, 3.916, 20.876], [6.216, 2.023, 17.429], [8.811, 10.408, 24.491], [5.306, 10.408, 24.495], [5.303, 9.038, 23.022], [7.082, 5.631, 20.374], [3.552, 10.446, 22.538], [1.815, 9.247, 20.98], [0.058, 2.67, 22.732], [3.549, 6.448, 24.115], [1.806, 3.788, 23.018], [1.995, 2.764, 19.106], [0.057, 10.448, 22.534], [0.052, 7.922, 22.725], [5.309, 2.35, 24.541], [1.798, 7.601, 24.545], [8.697, 4.033, 20.915], [5.187, 6.605, 20.426], [1.576, 1.189, 20.333], [3.557, 1.201, 24.121], [7.051, 4.282, 18.87], [7.201, 7.085, 18.855], [3.904, 1.67, 19.491], [1.808, 2.35, 24.549], [5.304, 7.598, 24.543], [3.275, 9.523, 18.639], [1.528, 7.982, 16.385], [7.051, 6.451, 24.111], [3.264, 6.587, 18.409], [7.048, 5.196, 22.526], [3.44, 5.472, 20.363], [8.804, 9.038, 23.018], [0.058, 1.199, 24.122], [9.879, 3.751, 14.648], [0.226, 9.286, 18.687], [0.117, 10.302, 20.427], [7.06, 2.671, 22.728], [8.799, 7.6, 24.542], [8.891, 2.892, 17.165], [1.737, 6.42, 20.619], [1.802, 9.038, 23.019], [3.551, 7.921, 22.731], [9.095, 1.047, 19.862], [5.282, 4.088, 20.856], [1.802, 5.158, 24.492], [8.807, 2.351, 24.548], [8.807, 9.174, 20.766], [0.052, 6.452, 24.115], [5.418, 6.262, 14.309], [0.428, 2.208, 10.205], [3.201, 5.862, 15.514], [9.004, 6.492, 20.441], [5.349, 8.321, 16.622], [6.008, 2.785, 12.5], [0.166, 2.583, 16.175], [0.105, 6.34, 18.373], [5.105, 8.009, 18.702], [10.083, 8.598, 14.879], [3.452, 1.266, 14.64], [7.887, 5.494, 14.707], [0.048, 3.533, 19.22], [0.448, 10.281, 15.681], [7.339, 6.749, 12.485], [1.376, 4.037, 16.964], [6.921, 2.64, 15.69], [6.977, 9.646, 16.298], [6.746, 1.876, 20.024], [3.284, 10.073, 15.78], [3.812, 8.289, 14.124], [8.873, 8.463, 16.851], [6.842, 9.719, 18.545], [9.534, 5.394, 12.651]]}, "structure_after_r2SCAN": {"cell_angstrom": [10.5, 10.5, 30.0], "elements": "O Si O O O Si Si Si Si O O Si O O O O Si O O O O O O Si O Si O O O O O Si O O O O Si O O Si O O Si O Si Si O O O Si Si Si Si O Si Si O Si O O O Si Si O O O O O O O O O O Hf O O O Hf Hf Hf O O O Hf O O O O Hf Hf Hf Hf O Hf Hf O O O O O Hf Hf O O O Hf Hf Hf O O O O O O O Hf O O O O O O O Hf O O Hf Hf Hf O O Hf O O O O Hf O O O O O O Hf O Ce O O O O Po O Ce Ce Po O O O O O Po Ce O O Po O O O", "tags": "100111011111110000011000110101110111101010111000010100011101000001110001222211122121211111112122112221212221222211121112211212122111221122112212111111111111111111111111", "positions_angstrom": [[10.497, 6.225, 15.064], [4.524, 10.298, 6.115], [1.972, 4.996, 6.661], [3.41, 0.328, 9.916], [1.754, 3.848, 10.596], [2.574, -0.037, 11.282], [3.104, 3.962, 7.231], [9.522, 5.322, 14.138], [7.026, 6.791, 13.998], [0.438, 7.706, 10.961], [9.55, 3.16, 11.237], [1.934, 7.533, 11.536], [1.897, 7.623, 13.154], [7.149, 2.338, 10.076], [4.598, 0.019, 7.753], [3.506, 0.895, 5.452], [0.924, 6.164, 7.126], [7.426, 4.479, 6.508], [9.435, 8.549, 8.825], [3.339, 4.319, 18.321], [7.441, 9.147, 11.386], [1.912, 10.171, 7.056], [0.801, 6.593, 8.695], [9.848, 1.529, 6.459], [3.537, 2.311, 12.347], [8.257, 5.982, 11.55], [3.828, 8.836, 5.891], [8.039, 1.077, 12.277], [4.62, 3.964, 6.564], [2.664, 8.862, 11.026], [4.381, 4.414, 11.063], [10.147, 7.338, 9.632], [3.237, 8.404, 8.409], [5.154, 8.708, 12.74], [5.293, 1.281, 14.645], [5.133, 4.235, 16.244], [5.838, 9.396, 11.44], [7.57, 10.186, 7.708], [5.678, 0.532, 11.44], [2.565, 8.672, 6.935], [9.723, 9.558, 12.642], [9.697, 3.078, 6.866], [6.756, 1.729, 11.545], [2.694, 6.294, 10.837], [4.548, 5.201, 15.096], [2.15, 1.126, 6.334], [9.974, 0.565, 7.772], [9.91, 5.659, 6.742], [6.497, 2.114, 7.095], [2.991, 4.795, 10.283], [7.138, 0.727, 6.524], [8.647, 10.193, 11.668], [8.919, 4.444, 7.214], [8.658, 4.427, 8.832], [4.135, 9.626, 9.038], [7.341, 3.913, 9.701], [4.33, 4.243, 13.789], [4.593, 3.52, 12.366], [6.092, 4.233, 8.71], [7.582, 8.24, 14.386], [2.488, 2.455, 7.23], [8.942, 10.105, 8.59], [6.124, 3.7, 7.167], [1.508, 7.546, 6.452], [8.492, 1.073, 5.68], [7.393, 4.718, 11.059], [9.057, 0.199, 10.108], [8.828, 6.598, 10.179], [3.309, 4.565, 8.696], [6.03, 0.002, 5.579], [0.724, 1.404, 5.602], [1.203, 0.752, 11.26], [3.415, 2.818, 22.261], [5.165, 3.935, 22.542], [-0.082, 5.345, 22.06], [5.158, 5.306, 24.011], [5.277, 8.947, 9.964], [3.238, 10.72, 19.969], [7.037, 10.701, 19.893], [6.918, 1.352, 23.652], [6.916, 10.595, 22.07], [1.422, 1.497, 17.158], [1.664, 10.556, 24.024], [8.403, 3.024, 18.784], [6.913, 8.069, 22.253], [5.133, 9.769, 20.275], [3.099, 10.402, 12.888], [7.988, 0.998, 15.118], [1.584, 6.215, 16.717], [5.186, 3.281, 18.45], [-0.019, 5.434, 19.933], [1.589, 9.944, 16.941], [3.404, 5.346, 22.061], [8.98, 7.959, 18.446], [8.669, 3.934, 22.545], [8.662, 5.308, 24.012], [1.789, 4.073, 20.406], [6.329, 2.008, 17.108], [8.671, 10.556, 24.022], [5.166, 10.556, 24.025], [5.163, 9.186, 22.552], [6.905, 5.75, 19.926], [3.412, 10.594, 22.068], [1.704, 9.456, 20.507], [-0.082, 2.819, 22.263], [3.409, 6.597, 23.646], [1.666, 3.936, 22.549], [1.847, 2.958, 18.626], [-0.083, 10.596, 22.064], [-0.088, 8.07, 22.256], [5.169, 2.499, 24.072], [1.658, 7.749, 24.076], [8.548, 4.155, 20.447], [5.041, 6.796, 20.01], [1.441, 1.38, 19.864], [3.417, 1.349, 23.652], [6.949, 4.453, 18.388], [7.039, 7.206, 18.399], [3.762, 1.89, 18.94], [1.668, 2.498, 24.079], [5.163, 7.746, 24.074], [3.186, 9.726, 18.22], [1.555, 8.107, 15.996], [6.91, 6.599, 23.641], [3.11, 6.836, 18.051], [6.908, 5.345, 22.056], [3.275, 5.66, 19.924], [8.664, 9.187, 22.548], [-0.082, 1.347, 23.652], [9.825, 3.741, 14.143], [0.115, 9.447, 18.281], [-0.006, 10.497, 19.991], [6.92, 2.82, 22.258], [8.659, 7.748, 24.073], [8.816, 3.054, 16.684], [1.559, 6.568, 20.21], [1.661, 9.187, 22.549], [3.411, 8.069, 22.262], [8.928, 1.188, 19.382], [5.145, 4.266, 20.311], [1.662, 5.307, 24.022], [8.667, 2.499, 24.079], [8.683, 9.317, 20.287], [-0.089, 6.6, 23.646], [5.533, 6.407, 14.524], [0.258, 2.367, 10.17], [3.202, 6.042, 15.383], [8.822, 6.627, 20.054], [5.158, 8.595, 16.092], [6.11, 2.913, 12.449], [0.05, 2.611, 15.724], [-0.049, 6.521, 18.012], [4.921, 8.166, 18.304], [10.155, 8.558, 14.545], [3.318, 1.425, 14.244], [7.964, 5.584, 14.615], [-0.114, 3.679, 18.753], [0.332, 10.331, 15.316], [7.087, 6.718, 12.386], [1.242, 4.09, 16.519], [6.862, 2.683, 15.34], [7.027, 9.789, 15.954], [6.552, 2.065, 19.563], [3.131, 10.142, 15.391], [3.716, 8.361, 14.326], [8.844, 8.625, 16.52], [6.8, 9.794, 18.134], [9.534, 5.859, 12.578]]}, "run_times": ["melt and quench of 2 cells with the learned potential PET-MAD, 64 runs (168 atoms): 2,161 to 6,933 s each on 4 vCPUs (AMD EPYC, Intel Xeon).", "r²SCAN relaxation, 127 runs (168 atoms): 713 to 6,654 s each on 16 vCPUs (AMD EPYC, Intel Xeon).", "HSE06 single point, 4 runs (168 atoms): 959 to 1,657 s each on 16 vCPUs (AMD EPYC, Intel Xeon).", "r²SCAN relaxation, with no result as it passed its time limit: 21,604 s on 16 vCPUs (Intel Xeon)."]}